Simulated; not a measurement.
{"formula": "PtSe1.771S0.229", "space_group": "P-3m1", "property": "random alloy", "of": {"alloy": "Pt(Se1-xSx)2", "x": 0.114}, "method": {"name": "r²SCAN+rVV10 on a special quasirandom cell of 105 atoms, at 0 K and without the entropy of mixing; the gap is HSE06's without spin–orbit coupling, self-consistent on one k-point, plus what a dense mesh adds in the end members, and with degenerate band edges averaged", "program": "The DFT code, and icet 4.0 for the arrangement", "known_error": "In our tests on nine compounds of Pd, Pt or Ir without moments, none an oxide, fluoride or chloride, HSE06 missed the measured gap by 0.3 eV on average, either way."}, "notes": ["A point with no name holds a band edge of an end member, and in the alloy may lie on a valley's slope.", "The distances are means over each shared site's 3 nearest atoms.", "The formation energy is relative to fcc Pt, trigonal Se and orthorhombic S₈.", "Coordinates of k are in the reciprocal axes of the conventional cell."], "values": {"band_gap_eV": 0.18, "band_gap_with_spin_orbit_eV": null, "gap_type": "indirect", "valence_top_at": "Γ", "conduction_bottom_at": "near k = (0, 0.29, 0.3)", "least_direct_gap_at_the_points_calculated_eV": 0.97, "gaps_to_the_conduction_edge_at_other_points_eV": {"near k = (0.28, 0.33, 0.05)": 0.39, "near k = (0.11, 0.17, 0.45)": 0.47}, "bowing_at_this_x_eV": null, "end_members_gaps_in_this_structure_eV": {"PtS2": 1.22}, "mixing_energy_meV_per_atom": 3.1, "interaction_parameter_eV_per_shared_site": 0.046, "formation_energy_eV_per_atom": -0.44, "density_g_per_cm3": 9.02, "volume_Å3_per_atom": 21.01, "volume_above_vegards_law_percent": 0.7, "mean_nearest_neighbour_distances_Å": {"Pt–Se": 2.51, "Pt–S": 2.41}}, "structure": {"cell": {"a": 3.704, "c": 5.304}, "sites": [["Pt", "1a", 0, 0, 0], [{"Se": 0.886, "S": 0.114}, "2d", "1/3", "2/3", 0.2439]], "relaxed_in": "r²SCAN+rVV10", "starting_structure": "one between the relaxed PtSe2 and PtS2, both begun in the structure of PtSe2, which is a measured one from the Crystallography Open Database"}, "ground_state": {"method": "r²SCAN+rVV10", "program": "dft", "energy_above_hull_meV_per_atom": 3}, "notes_on_the_results": {"notes": ["The gap with spin–orbit coupling has no value, since the coupling may have inverted r²SCAN+rVV10's bands, whose gap is 0.00 eV without it. Taken as it stands, the coupling's change of 0.02 eV would give 0.20 eV.", "The bowing has no value, since PtSe2 has no gap in this structure.", "The structure is the supercell's average, in PtSe2's symmetry, and the atoms lie up to 0.17 Å from its sites. A learned potential took the relaxation's first steps, and DFT finished it."]}, "run_times": {"this_property": ["r²SCAN+rVV10 single point, 4 runs (3 atoms): from 4 s (700 k-points, light settings) to 6 s (700 k-points, spin-polarised, light settings) on 4 vCPUs, summing to 21 s.", "r²SCAN+rVV10 relaxation, 3 runs (3 atoms): from 8 s (288 k-points, 8 steps) to 38 s (3,888 k-points, 6 steps) on 4 vCPUs (Intel Xeon), summing to 65 s.", "r²SCAN+rVV10 single point with band energies, 3 runs (3 atoms, 864 k-points): from 6 s (bands at 14 k-points) to 18 s (bands at 1,251 k-points) on 4 vCPUs, summing to 34 s.", "r²SCAN+rVV10 single point with density of states (3 atoms, 2,673 k-points): 13 s on 4 vCPUs (Intel Xeon 6975P-C).", "r²SCAN+rVV10+SOC single point with density of states (3 atoms, 2,673 k-points): 25 s on 4 vCPUs (Intel Xeon 6975P-C).", "r²SCAN+rVV10+SOC single point with band energies (3 atoms, 2,673 k-points, bands at 11 k-points): 55 s on 4 vCPUs (Intel Xeon Platinum 8259CL).", "The learned potential PET-MAD, first guess at the structure, which DFT may not use (3 atoms): 12 s on 4 vCPUs (AMD EPYC).", "r²SCAN+rVV10 single point, 6 runs (3 atoms): from 6 s (864 k-points) to 13 s (280 k-points) on 4 vCPUs (Intel Xeon), summing to 57 s.", "r²SCAN+rVV10 relaxation, 5 runs (3 atoms): from 8 s (240 k-points, 7 steps) to 16 s (384 k-points, 6 steps) on 4 vCPUs (Intel Xeon), summing to 57 s.", "r²SCAN+rVV10 relaxation (105 atoms, 2×2×2 k-mesh, 6 steps): 5.3 min on 16 vCPUs (Intel Xeon).", "r²SCAN+rVV10 single point with band energies, 4 runs (3 atoms): from 5 s (450 k-points, bands at 31 k-points) to 8 s (450 k-points, bands at 232 k-points) on 4 vCPUs (Intel Xeon), summing to 26 s.", "r²SCAN+rVV10 single point with band energies (105 atoms, 1 k-point, bands at 19 k-points): 7.7 min on 16 vCPUs (Intel Xeon).", "The learned potential PET-MAD, relaxations of the shaken end members, with the choice of their supercell (105 atoms): 74 s on 4 vCPUs (AMD EPYC).", "HSE06 single point with band energies, 3 runs (3 atoms, bands at 5 k-points): from 8 s (288 k-points) to 26 s (245 k-points) on 16 vCPUs, summing to 48 s.", "icet and the learned potential PET-MAD, search for a special quasirandom structure, and its relaxation to start DFT from (105 atoms): 32 s on 4 vCPUs (AMD EPYC).", "r²SCAN+rVV10+SOC single point with band energies (3 atoms, 35 k-points, bands at 5 k-points): 11 s on 4 vCPUs (Intel Xeon).", "r²SCAN+rVV10+SOC single point with band energies (105 atoms, 1 k-point, bands at 2 k-points): 6.8 min on 16 vCPUs (Intel Xeon).", "HSE06 single point with unfolded bands (105 atoms, 1 k-point, bands at 5 k-points): 2.6 h on 32 vCPUs (Intel Xeon).", "Together these used 91 vCPU-hours.", "Of these, the runs added for a random alloy's supercell (methods run: r²SCAN+rVV10, a learned potential, HSE06, r²SCAN+rVV10+SOC) used 91 vCPU-hours.", "A calculation may also rest on runs that weren't added for it.", "Its runs, timed or not, include those on its pure end members."]}}